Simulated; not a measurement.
{"material": "amorphous Al₇₆Hf₁₅Si₉ oxide", "family": "amorphous high-κ oxides", "design": {"base": "Al", "second": "Hf", "second_percent": 15, "third": "Si", "third_percent": 9, "fourth": null, "fourth_percent": 0, "nitrogen": 0}, "nominal_atomic_percent": {"Al": 29.01, "Hf": 5.73, "O": 61.83, "Si": 3.44}, "method": "One cell of this glass, which learned potentials quenched from the melt and DFT then relaxed. One cell's values scatter about the glass's. Springs kept the hot anions from pairing. So fast a quench leaves more disorder than a real glass has, and the composition may really crystallise or unmix. VASP then calculated the cells in r²SCAN+rVV10 at one k-point, without spin. A cell counts as relaxed if no force is over 0.15 eV/Å. A learned potential proposes how the ions follow a strain or a field, and directions in which it slides are pinned. That can leave one cell's modulus a fifth too high. The moduli are Voigt's averages, an upper bound. Neighbours are counted within 1.32 times the cation's usual distance to its three nearest anions, and their means are over the cations. The mean bond length averages each kind of bond's median. The formation energy is from the elements' crystals and molecules, whose runs had their own cutoff and k-meshes, with no correction. The electrons' responses are plain r²SCAN's. The spectrum is of independent electrons on a finer mesh, with the empty bands raised by HSE06's shift. Tauc's line is fitted where α is 30,000 to 200,000 per cm, and no gap is given where it ends well below the cells' lowest transitions. The index is at 633 nm, from ε∞ in a finite field, with that spectrum's dispersion.", "check_against_measurements": {"summary": "Against measurements on dense films and bulk glasses of oxides and oxynitrides, this method's mean error, and its root-mean-square error in a change, were: density 1% low and 5% (45 cases); Young's modulus 18% low and 21% (29 cases); index 1% high and 3% (34 cases); dielectric constant κ 3% low and 37% (76 cases); Tauc gap 13% low and 23% (31 cases, and 1 with no value). Over amorphous materials of all sorts, they were 1% high and 2% for 50 bond lengths, and 1% high and 13% for 53 coordination numbers. No formation energy or thermal conductivity was compared.", "properties": {"density": {"bar": "met", "least_change_taken_as_resolved": "12%"}, "Young's modulus": {"bar": "missed, with an error in a change of 21% (23% among films), against a bar of 11% and 64% for predicting no change", "least_change_taken_as_resolved": "26%"}, "refractive index": {"bar": "missed, with an error in a change of 4.1% among films, against a bar of 3.5% and 19% for predicting no change", "least_change_taken_as_resolved": "7%"}, "dielectric constant κ": {"bar": "missed, with an error in a change of 37% (45% among films), against a bar of 15% and 90% for predicting no change", "least_change_taken_as_resolved": "57%"}, "Tauc gap": {"bar": "missed, with an error in a change of 23%, against a bar of 9% and 39% for predicting no change", "least_change_taken_as_resolved": "26%"}, "mean bond length": {"bar": "missed, with an error in a change of 2.7% among films, against a bar of 2% and 22% for predicting no change", "least_change_taken_as_resolved": "4%"}, "mean coordination number": {"bar": "missed, with an error in a change of 13% (15% among films), against a bar of 10% and 69% for predicting no change", "least_change_taken_as_resolved": "17%"}}}, "atoms_in_the_cell": {"Al": 28, "Hf": 6, "O": 60, "Si": 3}, "density_g_per_cm3": 4.492, "youngs_modulus_gpa": 170.488, "mean_coordination": 4.892, "mean_bond_length_angstrom": 1.866, "formation_energy_ev_per_atom": -3.294, "static_dielectric_constant": 10.311, "refractive_index": 1.756, "tauc_gap_ev": 6.072, "bulk_modulus_gpa": 133.863, "shear_modulus_gpa": 66.197, "electronic_dielectric_constant": 3.031, "hse06_gap_between_levels_at_gamma_ev": 5.614, "failures": [], "structure_from_the_learned_potential": {"cubic_cell_side_angstrom": 10.207, "positions_angstrom": {"Al": [[8.308, 2.603, 7.277], [0.698, 6.022, 1.019], [5.28, 0.059, 3.801], [4.841, 7.435, 2.853], [0.338, 1.008, 7.969], [1.48, 6.459, 6.955], [3.321, 5.585, 9.176], [5.368, 5.873, 5.43], [7.196, 7.663, 7.041], [4.746, 0.92, 8.487], [0.957, 0.546, 3.468], [3.094, 5.156, 1.976], [7.588, 9.954, 9.511], [9.862, 3.006, 2.618], [0.893, 1.427, 0.674], [3.056, 1.458, 5.97], [3.755, 3.812, 7.131], [8.18, 0.409, 2.712], [0.844, 5.258, 3.716], [9.115, 5.238, 8.442], [8.471, 4.779, 4.584], [5.758, 1.314, 0.885], [0.706, 3.702, 6.213], [8.146, 2.457, 10.052], [8.061, 10.026, 6.488], [1.122, 9.223, 6.466], [4.295, 8.503, 6.507], [0.249, 8.623, 9.402]], "Hf": [[7.607, 6.924, 0.037], [2.356, 7.683, 4.283], [3.413, 2.519, 3.189], [7.978, 7.616, 3.695], [6.407, 2.725, 4.808], [6.464, 4.627, 1.899]], "O": [[4.216, 6.769, 4.399], [6.037, 8.622, 3.214], [1.73, 2.536, 9.734], [2.246, 1.289, 4.39], [0.213, 5.134, 7.251], [10.072, 2.449, 7.063], [8.915, 9.05, 2.86], [4.584, 1.76, 4.815], [7.87, 3.792, 5.948], [4.675, 0.932, 2.308], [3.518, 9.171, 0.183], [1.067, 9.209, 4.603], [1.465, 6.145, 5.197], [6.68, 2.875, 0.841], [0.015, 3.878, 4.577], [3.648, 3.515, 1.296], [6.534, 5.328, 0.016], [8.301, 3.693, 8.722], [0.737, 0.148, 9.512], [2.275, 5.461, 0.364], [2.596, 7.999, 6.38], [9.555, 1.328, 3.398], [4.285, 9.506, 5.106], [8.656, 1.22, 8.797], [0.701, 7.887, 7.822], [1.243, 7.856, 0.505], [4.22, 1.978, 7.282], [6.887, 5.853, 4.564], [1.414, 2.187, 2.272], [4.697, 5.96, 1.929], [6.154, 8.467, 10.094], [5.53, 7.226, 6.62], [7.324, 1.41, 6.371], [9.579, 6.007, 10.007], [7.842, 8.477, 5.576], [2.571, 4.35, 3.47], [9.768, 10.02, 6.838], [8.795, 8.667, 9.896], [7.405, 0.448, 1.118], [1.458, 10.058, 1.816], [2.369, 3.184, 6.223], [9.391, 6.229, 4.098], [0.154, 4.679, 2.1], [1.672, 6.52, 2.644], [1.946, 0.484, 7.048], [2.837, 5.487, 7.509], [6.237, 0.917, 9.324], [4.507, 9.37, 8.094], [7.256, 9.224, 7.843], [4.267, 6.969, 9.179], [3.316, 8.376, 2.513], [5.332, 3.602, 3.289], [7.923, 6.485, 8.063], [4.099, 1.511, 10.045], [3.938, 3.925, 8.988], [6.876, 0.923, 3.841], [7.979, 3.701, 3.206], [7.528, 6.493, 2.003], [5.085, 4.284, 6.07], [9.511, 2.289, 0.94]], "Si": [[3.254, 2.881, 10.062], [4.65, 8.443, 9.495], [2.358, 8.837, 1.251]]}}, "structure_relaxed_by_dft": {"cubic_cell_side_angstrom": 10.2, "positions_angstrom": {"Al": [[8.296, 2.599, 7.277], [0.701, 6.017, 1.019], [5.276, 0.06, 3.798], [4.84, 7.433, 2.848], [0.323, 1.006, 7.97], [1.481, 6.455, 6.948], [3.329, 5.589, 9.171], [5.363, 5.864, 5.418], [7.186, 7.647, 7.037], [4.748, 0.933, 8.478], [0.955, 0.545, 3.473], [3.094, 5.161, 1.982], [7.579, 9.937, 9.513], [9.85, 3.011, 2.622], [0.892, 1.426, 0.677], [3.037, 1.472, 5.976], [3.754, 3.82, 7.127], [8.177, 0.404, 2.714], [0.853, 5.263, 3.718], [9.111, 5.233, 8.436], [8.467, 4.773, 4.577], [5.758, 1.31, 0.886], [0.699, 3.697, 6.205], [8.139, 2.446, 10.046], [8.046, 10.012, 6.491], [1.117, 9.217, 6.462], [4.294, 8.5, 6.504], [0.244, 8.612, 9.396]], "Hf": [[7.598, 6.916, 0.041], [2.373, 7.696, 4.283], [3.408, 2.517, 3.191], [7.982, 7.606, 3.691], [6.395, 2.729, 4.81], [6.447, 4.623, 1.895]], "O": [[4.216, 6.75, 4.386], [6.047, 8.61, 3.206], [1.73, 2.534, 9.728], [2.237, 1.294, 4.397], [0.215, 5.126, 7.241], [10.061, 2.441, 7.051], [8.919, 9.036, 2.839], [4.581, 1.735, 4.815], [7.871, 3.787, 5.943], [4.675, 0.93, 2.304], [3.504, 9.183, 0.168], [1.063, 9.21, 4.603], [1.474, 6.151, 5.193], [6.678, 2.871, 0.845], [0.017, 3.872, 4.566], [3.657, 3.521, 1.301], [6.508, 5.325, 0.007], [8.302, 3.687, 8.722], [0.731, 0.144, 9.511], [2.281, 5.456, 0.363], [2.597, 7.998, 6.381], [9.547, 1.329, 3.398], [4.269, 9.457, 5.066], [8.654, 1.212, 8.789], [0.699, 7.878, 7.818], [1.24, 7.849, 0.502], [4.21, 1.99, 7.277], [6.883, 5.842, 4.546], [1.422, 2.188, 2.27], [4.698, 5.961, 1.926], [6.149, 8.47, 10.099], [5.52, 7.216, 6.611], [7.3, 1.404, 6.382], [9.578, 6.003, 9.996], [7.823, 8.468, 5.57], [2.567, 4.351, 3.471], [9.754, 10.005, 6.834], [8.785, 8.655, 9.895], [7.405, 0.446, 1.117], [1.454, 10.051, 1.822], [2.366, 3.196, 6.216], [9.393, 6.224, 4.108], [0.16, 4.678, 2.101], [1.676, 6.526, 2.642], [1.937, 0.489, 7.048], [2.845, 5.487, 7.5], [6.237, 0.917, 9.317], [4.513, 9.379, 8.078], [7.254, 9.202, 7.844], [4.258, 6.982, 9.164], [3.32, 8.37, 2.501], [5.318, 3.602, 3.296], [7.917, 6.472, 8.059], [4.101, 1.516, 10.039], [3.937, 3.927, 8.982], [6.873, 0.916, 3.842], [7.976, 3.696, 3.199], [7.545, 6.471, 1.999], [5.086, 4.273, 6.058], [9.504, 2.289, 0.942]], "Si": [[3.254, 2.887, 10.06], [4.647, 8.456, 9.485], [2.354, 8.836, 1.244]]}}, "run_times": ["melt and quench on the learned potential PET-MAD-S 1.6 (with VASP's single points, to correct its pressure), 6 runs (97 to 102 atoms): 5,295 to 8,649 s each on 4 vCPUs (AMD EPYC).", "r²SCAN+rVV10 relaxation in VASP, 6 runs (97 to 102 atoms): 232 to 544 s each on 16 vCPUs (AMD EPYC, Intel Xeon).", "r²SCAN response to a field in VASP, 4 runs (97 to 102 atoms): 439 to 1,080 s each on 16 vCPUs (AMD EPYC, Intel Xeon).", "r²SCAN+rVV10 force constants in VASP, 4 runs (97 to 102 atoms): 426 to 773 s each on 16 vCPUs (AMD EPYC).", "r²SCAN+rVV10 elastic constants in VASP, 6 runs (97 to 102 atoms): 624 to 1,234 s each on 16 vCPUs (AMD EPYC).", "HSE06 levels in VASP, 4 runs (97 to 102 atoms): 74 to 147 s each on 16 vCPUs (AMD EPYC, Intel Xeon).", "r²SCAN optical spectrum in VASP, 4 runs (97 to 102 atoms): 522 to 687 s each on 16 vCPUs (AMD EPYC)."]}